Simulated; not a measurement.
{"material": "amorphous C₆₀B₃₀H₁₀ at 1.807 g/cm³", "nominal_atomic_percent": {"B": 30.0, "C": 60.0, "H": 10.0}, "how_its_cells_were_made": "Learned potentials (NEPs) cooled 6 melts of about 110 atoms (starting temperature 3700 to 4000 K) at 8 to 35 K/ps, at the stated density. Of several coolings of each, the amorphous one of lowest energy was annealed by the learned potential PET-MAD. The amorphous ones were 6 from NEP89. VASP, in r²SCAN+rVV10 without spin, then relaxed each glass's atoms at 0 K. Springs hindered gas molecules from forming while it was hot. The density is an input. So fast a quench leaves far more dangling bonds than a real film has, and the composition may really crystallise or unmix.", "cells": 6, "density": {"method": "It's an input.", "g_per_cm3": 1.81}, "pressure": {"method": "The static pressure at that density, in r²SCAN+rVV10 by our DFT code.", "known_error": "It was within 1.5 GPa of VASP's in 19 films. It depends on the quench, and isn't a prediction of a deposited film's stress.", "gpa": -1.1}, "thermal_conductivity": {"method": "Calculated by the harmonic theory of Allen and Feldman, in r²SCAN+rVV10 without spin, by our plane-wave PAW DFT code. That relaxed each cell's atoms again at its volume, to 0.003 eV/Å, and found its force constants by perturbation theory, at 500 eV and the k-point (¼, ¼, ¼). They were interpolated to 4×4×4 wavevectors. The long-ranged forces of the Born charges are left out in every cell, where the filled and empty levels at that k-point, which may be a defect's, lie within 0.5 eV, and the levels there are smeared by 0.05 eV. A mode's diffusivity sums its couplings to the others by the heat flux, and we gave that sum's delta function a Gaussian's standard deviation of 2.3 to 2.4 meV, which is four spacings of the lower half of the modes. The modes have Bose–Einstein statistics, and the structure is frozen at every temperature. Anharmonicity, the long free paths of sound waves, any electrons' heat and a film's interfaces are left out.", "known_error": "It failed its check, and can read far too low. For 17 films of silicon nitride, silicon and carbon at room temperature, it gave a median 0.7 of the measured value, and 0.4 to 1.0 for eight in ten. It told them apart no better than one constant does. Hydrogenated silicon came out at a third of the measured value, and a bulk diamond-like carbon at under a tenth. Three carbon films read 0.8 to 1.5 at room temperature, and 0.4 to 0.9 at 100 K.", "numerical_tests": "In tests on ten networks' cells, more k-points moved the value at 300 K by 1% or less, and the Born charges' forces by up to 3%. Twice the atoms raised silicon's by 11%. VASP's force constants, with our own sum, agreed within about 1% in one cell.", "cautions": ["Some of these results are doubtful; see the notes after them."], "at_300_k_w_per_m_k": 1.36, "its_standard_error_over_the_cells": 0.03, "by_cell_at_300_k_w_per_m_k": {"1": 1.49, "2": 1.26, "3": 1.43, "4": 1.34, "5": 1.31, "6": 1.35}, "thermal_diffusivity_at_300_k_mm2_per_s": 0.782, "by_temperature_w_per_m_k": {"100 K": 0.393, "150 K": 0.673, "200 K": 0.94, "250 K": 1.17, "300 K": 1.36, "400 K": 1.64, "500 K": 1.82, "600 K": 1.94}, "notes_on_the_results": {"cautions": ["In cells 1, 2 and 5, halving or doubling the Gaussian changes the value at 100 K by 11 to 14%."]}}, "minimum_thermal_conductivity": {"method": "Cahill and Pohl's formula, for comparison, with the speeds of sound from Voigt's averages of VASP's r²SCAN+rVV10 elastic constants. For those a learned potential proposed how the ions follow a strain.", "known_error": "For 17 films, the value at 300 K was a median 0.75 of the measured one, and 0.55 to 1.5 for eight in ten. It told them apart no better than one constant does.", "longitudinal_and_transverse_speeds_km_per_s": [10.1, 5.77], "at_300_k_w_per_m_k": 1.7, "at_high_temperature_w_per_m_k": 2.7}, "thermodynamics": {"method": "Our harmonic sums over the same r²SCAN+rVV10 modes of our DFT code, at constant volume.", "known_error": "They weren't checked against measurements. They leave out anharmonicity, expansion, the glass transition and the configurational entropy.", "heat_capacity_j_per_g_k": {"100 K": 0.201, "150 K": 0.386, "200 K": 0.585, "250 K": 0.781, "300 K": 0.965, "400 K": 1.28, "500 K": 1.51, "600 K": 1.69}, "vibrational_entropy_at_300_k_j_per_k_and_mole_of_atoms": 7.02, "zero_point_energy_mev_per_atom": 158.0}, "vibrations": {"method": "Our sums over the same harmonic r²SCAN+rVV10 modes and Allen–Feldman diffusivities of our DFT code, with the cells pooled. A participation ratio is 1 where all atoms share a mode's energy equally.", "known_error": "They weren't checked against measurements. In four cells of various glasses, VASP's wavenumbers agreed within about 5 cm⁻¹ (root mean square). So small a cell describes the lowest band poorly, and overstates a localised mode's participation ratio.", "columns": ["per cent of the modes", "their mean diffusivity in mm²/s", "per cent of the conductivity at 300 K", "their mean participation ratio at Γ"], "by_wavenumber_per_cm": {"0 to 200": [5.8, 1.239, 21.6, 0.38], "200 to 400": [13.0, 0.897, 30.7, 0.44], "400 to 600": [16.7, 0.773, 25.6, 0.47], "600 to 800": [16.9, 0.663, 15.2, 0.46], "800 to 1000": [13.3, 0.454, 5.0, 0.33], "1000 to 1200": [14.1, 0.245, 1.7, 0.28], "1200 to 1400": [11.8, 0.078, 0.2, 0.15], "1400 to 1600": [4.5, 0.028, 0.0, 0.06], "1600 to 1800": [0.2, 0.0, 0.0, 0.02], "1800 to 2000": [0.2, 0.0, 0.0, 0.02], "2000 to 2200": [0.1, 0.0, 0.0, 0.02], "2200 to 2400": [0.1, 0.0, 0.0, 0.01], "2400 to 2600": [0.1, 0.0, 0.0, 0.01], "2600 to 2800": [0.4, 0.0, 0.0, 0.01], "2800 to 3000": [1.2, 0.0, 0.0, 0.01], "3000 to 3200": [1.5, 0.001, 0.0, 0.01], "3200 to 3400": [0.1, 0.0, 0.0, 0.01]}}, "run_times": ["r²SCAN+rVV10 relaxation, perturbation theory and Allen–Feldman sums in our DFT code, 6 runs (110 atoms): 411 to 458 s each on 16 vCPUs (AMD EPYC)."]}